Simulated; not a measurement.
{"formula": "PdAu2Sn6", "space_group": "C2/m", "property": "Mössbauer parameters", "of": {"nucleus": "197Au"}, "method": {"name": "r²SCAN", "program": "dft", "known_error": "Those of linear gold(I) were 11 to 38% too small, and those of square-planar gold(III) up to 1.9 mm/s off, most of all where the measured one is near zero."}, "notes": ["Spin–orbit coupling is left out, which can move the gradients at and beside Au and Sn. In our tests it moved some heavy elements' by next to nothing, and Bi's in Bi₂Se₃ by over half.", "The line was fitted to shifts from −1.47 to +2.45 mm/s, so one outside that range may be further off.", "The remaining notes are on the crystal's structure and ground state.", "r²SCAN puts grey tin, the reference for Sn, about 0.1 eV per atom too far below white tin, the metal (against the real difference in Mehl et al., arXiv:2010.07168). So a metal's formation energy can be about 0.1 eV too high for each Sn atom, as our fit to measured intermetallics also finds, with a wide scatter. That changes its energy above the hull only where elemental Sn is a competing phase."], "values": {"sites": {"Au": {"isomer_shift_mm_per_s": null, "quadrupole_splitting_mm_per_s": 0.5, "Vzz_1e21_V_per_m2": 4.75, "asymmetry": 0.08, "Vzz_axis": "at 57° to its shortest bond (to Sn)"}}}, "structure": {"cell": {"a": 13.288, "b": 4.896, "c": 9.402, "beta": 129.89}, "sites": [["Pd", "2a", 0, 0, 0], ["Au", "4i", 0.1521, 0, 0.5794], ["Sn", "4i", 0.0718, 0, 0.7864], ["Sn", "4i", 0.2327, 0, 0.3604], ["Sn", "4i", 0.3736, 0, 0.9785]], "relaxed_in": "r²SCAN", "starting_structure": "a calculated one from the Alexandria database"}, "ground_state": {"method": "r²SCAN", "program": "dft", "energy_above_hull_meV_per_atom": 104, "magnetic_order": "none"}, "notes_on_the_results": {"notes": ["The parameters are for atoms at rest. Velocities are for the γ ray of 77.3 keV. The splitting has the sign of eQVzz, for the ground level's tabulated quadrupole moment Q of +547 mb (Stone, IAEA, INDC(NDS)-0833, 2021).", "At Au the isomer shift comes out as +3.29 mm/s.", "By Löwdin's projections in the DFT code, Au's d orbitals hold 9.61 electrons, and dxy + dx²−y² − (dxz + dyz)/2 − dz² is −0.02, with z along the axis of Vzz. These counts move charge from anions to cations, so they compare only between sites with like neighbours, and to about 0.03 electron. A positive imbalance makes Vzz more positive, but uneven p orbitals, which aren't counted, often outweigh it.", "The isomer shift is against a source in Pt, from the density at the nucleus by a straight line that is fitted to the measured shifts of 12 sites. It misses those by nearly a fifth of their range, so the shift isn't given as a value."]}, "run_times": {"this_property": ["r²SCAN single point with electric field gradients (9 atoms, 1,728 k-points): 47 s on 16 vCPUs (Intel Xeon).", "r²SCAN single point with electric field gradients on a coarser k-mesh as a check (9 atoms, 900 k-points): 2.7 min on 4 vCPUs (Intel Xeon).", "r²SCAN single point (9 atoms, 400 k-points): 10 s on 16 vCPUs (AMD EPYC).", "Together these used 26 vCPU-minutes."]}}